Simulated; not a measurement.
{"material": "amorphous SiO₂/largely crystalline HfO₂ with an oxide layer of 50% Ba and 50% Tl", "family": "dipole layers between amorphous silica and largely crystalline hafnia", "design": {"dopant": "Tl", "codopant": "Ba", "share": 50}, "added_cations_1e14_per_cm2": {"Ba": 3.63, "Tl": 3.63}, "method": "Learned potentials made this structure. NEP89 quenched the two films, and PET-MAD relaxed them, and then, with every mass set to 25 u, melted the middle of the stack at 5000 K, held it at 3200 K for 4.5 ps, cooled it to 1400 K in 9 ps and then to 100 K, and relaxed it. r²SCAN at 500 eV (PAW, Γ point, dipole correction) then relaxed it for up to 12 steps, towards 0.12 eV/Å. Atoms tagged 0 stayed where the potentials put them, and those tagged 2 moved as one body. The undoped stacks' and crystalline oxides' values were calculated beforehand in the DFT code, with the same PAW files. A threshold shift is the vacuum step of a blank, which is the same stack with a layer of HfO₂, less this stack's.", "check_against_measurements": "This method missed its check: for six elements, differences between mean shifts were 0.32 V off, where 0.25 was allowed and predicting no change gives 0.44. That supports a large change's direction, and not its size. The other quantities are unchecked. No measured shift was compared for Ba. No measured shift was compared for Tl.", "limits": "There is no silicon channel, gate metal or fixed charge, and the layer was put at the interface by hand. The potentials have no explicit long-range electrostatics. PET-MAD's energies favour large dipoles more than r²SCAN's do, so it probably exaggerates differences between layers. The slab's free faces can set its gap. The melt's height is fixed by an assumed volume for each oxide, which the added thickness mostly repeats.", "note": "This is one small glass. Its step scatters from glass to glass by 0.6 to 1.2 V, depending on the layer, so only the mean of many is a prediction. A state's shares are as the DFT code divides it among the atoms, and another division would give other shares.", "zero_of_the_shifts": "The blank only adds HfO₂ to HfO₂, which should shift nothing, yet its vacuum step lies 0.26 ± 0.05 V from that of the stack with no layer, for an unknown cause. So the zero of these shifts is unsure by about that much, and those from the blank were mostly more negative than the measured ones.", "threshold_shift_of_all_cells_V": {"mean": -1.198, "standard_error": 0.087, "cells": 123, "mean_from_the_stack_with_no_layer": -0.944}, "r2SCAN": {"vacuum_step_hafnia_less_silica_eV": -0.045, "slab_gap_eV": 3.546, "highest_filled_state_shares": {"O": 0.7, "Si": 0.02, "Hf": 0.01, "Tl": 0.25, "Ba": 0.01}, "lowest_empty_state_shares": {"O": 0.34, "Si": 0.01, "Hf": 0.02, "Tl": 0.57, "Ba": 0.06}, "threshold_shift_V": -1.185, "largest_force_left_eV_per_angstrom": 0.089, "dopants": {"Ba": {"effective_coordination_number": 5.01, "oxygen_bond_angstrom": 2.663, "share_of_its_oxygens_on_Si": 0.52, "share_of_its_oxygens_on_Hf": 0.52}, "Tl": {"effective_coordination_number": 3.36, "oxygen_bond_angstrom": 2.621, "share_of_its_oxygens_on_Si": 0.54, "share_of_its_oxygens_on_Hf": 0.46}}, "Si_O_Si_bridges": 45, "oxygens_on_one_Si": 6, "O_O_bonds": 0}, "structure_from_the_learned_potentials": {"cell_angstrom": [10.5, 10.5, 29.0], "elements": "O Si O O Si Si O O O O O Si O Si O Si O O Si O O O O Si Si O Si O Si O Si O O O Si Si O O Si O O O Si O Si O Si Si Si O O O Si Si O O O Si O O O O O O O Si O O O O O O O O O Hf Hf O O O O O O O O Hf O O O O O O O Hf O O O O O O Hf Hf O O O O Hf O Hf Hf O O O Hf Hf O O O O Hf O O O Hf O Hf O O O Hf Hf Hf O Hf O Hf O Hf Hf Hf Hf O O Hf Tl Tl O Ba O O Ba Tl O O O Tl Ba Ba", "tags": "10000011001001100010110110111100101010111001000100110000111000100000101021221112222212211222121221111221111112211112122111212222222222111122111111111111111111", "positions_angstrom": [[8.363, 9.43, 9.429], [5.124, 1.172, 6.029], [5.323, 3.706, 8.367], [8.865, 1.651, 5.732], [7.66, 2.62, 6.251], [10.136, 1.412, 6.702], [9.84, 1.424, 10.177], [4.01, 0.402, 10.143], [8.237, 4.099, 5.999], [4.528, 6.225, 8.373], [10.348, 8.15, 12.35], [8.641, 9.618, 7.859], [7.549, 8.554, 5.008], [4.287, 2.292, 13.164], [3.437, 2.831, 11.836], [0.167, 6.698, 8.393], [8.772, 8.165, 7.157], [3.753, 8.69, 8.834], [2.881, 10.009, 9.291], [9.89, 0.076, 7.58], [9.879, 4.006, 9.959], [5.266, 1.153, 12.44], [0.75, 8.021, 7.597], [9.531, 7.148, 11.388], [9.748, 9.349, 13.432], [2.434, 0.303, 7.893], [7.233, 8.711, 10.325], [8.005, 7.67, 11.284], [2.443, 3.474, 10.774], [3.317, 4.512, 9.836], [5.025, 7.752, 8.418], [9.002, 6.321, 5.189], [6.214, 1.77, 10.072], [10.246, 2.674, 7.731], [10.119, 1.342, 11.793], [6.013, 2.256, 8.564], [9.242, 0.155, 12.479], [3.163, 4.462, 6.97], [0.005, 2.637, 9.326], [1.334, 4.396, 11.613], [6.325, 9.801, 11.105], [3.552, 1.296, 5.649], [1.809, 5.321, 6.668], [0.503, 9.771, 14.319], [9.44, 5.14, 6.217], [1.423, 5.681, 8.221], [2.34, 0.419, 6.283], [10.179, 4.235, 11.541], [8.935, 7.883, 5.548], [7.305, 10.165, 7.134], [1.82, 9.438, 10.3], [1.133, 1.298, 12.244], [4.047, 4.688, 8.362], [1.264, 8.144, 6.048], [5.156, 1.198, 7.667], [0.493, 4.634, 5.947], [6.211, 7.798, 9.491], [5.397, 0.648, 10.914], [3.446, 1.545, 14.296], [9.471, 5.82, 7.695], [0.996, 1.225, 5.877], [10.416, 8.448, 5.144], [9.552, 5.641, 12.028], [2.024, 6.709, 5.801], [6.22, 2.295, 5.539], [6.49, 9.203, 6.086], [7.465, 2.416, 7.855], [5.609, 8.139, 6.942], [10.321, 7.027, 9.944], [2.268, 9.375, 5.761], [1.607, 2.614, 9.679], [5.518, 10.246, 5.352], [4.378, 5.148, 23.943], [3.663, 5.928, 16.676], [6.862, 10.397, 22.175], [8.337, 3.398, 23.562], [6.87, 6.863, 19.838], [5.652, 0.746, 17.472], [6.025, 8.72, 20.277], [1.612, 3.394, 22.176], [4.38, 8.646, 23.939], [6.859, 3.398, 22.179], [9.585, 3.406, 21.975], [4.38, 1.647, 23.94], [9.082, 5.034, 16.794], [5.747, 5.148, 22.47], [4.338, 10.399, 21.982], [0.686, 8.704, 20.394], [4.336, 3.484, 16.47], [1.612, 6.894, 22.178], [1.938, 1.642, 23.99], [9.632, 1.65, 23.928], [3.104, 5.439, 19.496], [0.499, 5.145, 22.461], [8.984, 2.973, 19.047], [7.192, 8.649, 23.99], [1.937, 5.142, 23.991], [6.335, 3.73, 18.191], [1.174, 1.654, 20.223], [2.02, 1.0, 17.533], [10.327, 1.779, 18.166], [0.502, 8.643, 22.459], [4.334, 6.9, 21.984], [3.745, 3.066, 18.969], [3.872, 0.421, 19.25], [8.302, 5.35, 19.771], [4.511, 5.073, 14.938], [0.533, 6.601, 18.245], [3.934, 1.757, 17.49], [0.502, 1.644, 22.458], [7.193, 1.646, 23.989], [6.271, 5.717, 15.253], [5.855, 6.608, 18.189], [5.937, 0.121, 19.396], [2.081, 3.552, 19.97], [1.938, 8.646, 23.99], [9.593, 1.872, 16.437], [6.861, 6.897, 22.18], [1.615, 10.395, 22.173], [9.876, 4.957, 18.543], [8.47, 8.754, 14.184], [0.952, 3.538, 18.276], [9.631, 5.15, 23.935], [7.22, 3.525, 19.9], [9.632, 8.646, 23.93], [8.338, 6.896, 23.563], [4.332, 3.403, 21.984], [9.585, 6.898, 21.974], [7.19, 5.147, 23.993], [3.083, 3.393, 23.568], [8.338, 10.396, 23.56], [5.75, 1.647, 22.468], [9.588, 10.398, 21.974], [3.085, 10.394, 23.566], [8.407, 7.927, 19.023], [4.614, 4.9, 18.181], [6.099, 1.821, 20.382], [1.738, 6.934, 19.708], [3.084, 6.893, 23.568], [5.75, 8.648, 22.468], [2.011, 10.273, 19.323], [0.728, 5.091, 20.39], [0.016, 10.265, 18.54], [9.234, 9.485, 19.825], [4.379, 8.245, 16.998], [2.521, 9.945, 12.775], [2.715, 8.446, 18.813], [2.612, 6.939, 11.416], [5.154, 3.506, 13.746], [5.844, 5.089, 20.371], [0.98, 1.761, 14.81], [6.127, 9.381, 13.92], [3.368, 6.151, 13.737], [9.662, 2.917, 12.356], [7.953, 0.275, 19.197], [1.512, 6.779, 15.499], [7.399, 3.197, 15.944], [8.005, 7.221, 16.28]]}, "structure_after_r2SCAN": {"cell_angstrom": [10.5, 10.5, 29.0], "elements": "O Si O O Si Si O O O O O Si O Si O Si O O Si O O O O Si Si O Si O Si O Si O O O Si Si O O Si O O O Si O Si O Si Si Si O O O Si Si O O O Si O O O O O O O Si O O O O O O O O O Hf Hf O O O O O O O O Hf O O O O O O O Hf O O O O O O Hf Hf O O O O Hf O Hf Hf O O O Hf Hf O O O O Hf O O O Hf O Hf O O O Hf Hf Hf O Hf O Hf O Hf Hf Hf Hf O O Hf Tl Tl O Ba O O Ba Tl O O O Tl Ba Ba", "tags": "10000011001001100010110110111100101010111001000100110000111000100000101021221112222212211222121221111221111112211112122111212222222222111122111111111111111111", "positions_angstrom": [[8.332, 9.47, 9.428], [5.124, 1.172, 6.029], [5.323, 3.706, 8.367], [8.865, 1.651, 5.732], [7.66, 2.62, 6.251], [10.136, 1.412, 6.702], [9.844, 1.456, 10.148], [4.027, 0.426, 10.148], [8.237, 4.099, 5.999], [4.528, 6.225, 8.373], [10.332, 8.208, 12.297], [8.641, 9.618, 7.859], [7.549, 8.554, 5.008], [4.264, 2.508, 13.165], [3.408, 2.896, 11.8], [0.167, 6.698, 8.393], [8.772, 8.165, 7.157], [3.753, 8.69, 8.834], [2.902, 10.037, 9.291], [9.89, 0.076, 7.58], [9.856, 4.046, 9.926], [5.253, 1.332, 12.448], [0.75, 8.021, 7.597], [9.501, 7.186, 11.376], [9.754, 9.416, 13.359], [2.434, 0.303, 7.893], [7.206, 8.773, 10.351], [7.979, 7.706, 11.275], [2.412, 3.539, 10.756], [3.305, 4.547, 9.81], [5.025, 7.752, 8.418], [9.002, 6.321, 5.189], [6.221, 1.791, 10.07], [10.246, 2.674, 7.731], [10.141, 1.406, 11.76], [6.013, 2.256, 8.564], [9.259, 0.227, 12.432], [3.163, 4.462, 6.97], [0.002, 2.676, 9.317], [1.301, 4.467, 11.564], [6.309, 9.866, 11.156], [3.552, 1.296, 5.649], [1.809, 5.321, 6.668], [0.508, 9.812, 14.265], [9.44, 5.14, 6.217], [1.423, 5.681, 8.221], [2.34, 0.419, 6.283], [10.155, 4.287, 11.509], [8.935, 7.883, 5.548], [7.305, 10.165, 7.134], [1.81, 9.497, 10.278], [1.154, 1.366, 12.203], [4.047, 4.688, 8.362], [1.264, 8.144, 6.048], [5.156, 1.198, 7.667], [0.493, 4.634, 5.947], [6.186, 7.866, 9.504], [5.387, 0.723, 10.956], [3.434, 1.791, 14.329], [9.471, 5.82, 7.695], [0.996, 1.225, 5.877], [10.416, 8.448, 5.144], [9.508, 5.679, 12.005], [2.024, 6.709, 5.801], [6.22, 2.295, 5.539], [6.49, 9.203, 6.086], [7.465, 2.416, 7.855], [5.609, 8.139, 6.942], [10.297, 7.051, 9.928], [2.268, 9.375, 5.761], [1.603, 2.669, 9.648], [5.518, 10.246, 5.352], [4.13, 5.958, 23.74], [3.485, 6.551, 16.35], [6.614, 11.207, 21.973], [8.089, 4.207, 23.36], [6.59, 7.664, 19.637], [5.517, 1.488, 17.304], [5.79, 9.516, 20.093], [1.364, 4.204, 21.974], [4.132, 9.456, 23.737], [6.611, 4.208, 21.977], [9.337, 4.216, 21.772], [4.132, 2.457, 23.737], [8.957, 5.656, 16.605], [5.499, 5.958, 22.267], [4.09, 11.209, 21.78], [0.469, 9.479, 20.192], [4.14, 4.107, 16.257], [1.364, 7.704, 21.976], [1.69, 2.452, 23.787], [9.384, 2.459, 23.726], [2.87, 6.213, 19.24], [0.251, 5.954, 22.259], [8.735, 3.751, 18.848], [6.944, 9.458, 23.788], [1.689, 5.952, 23.789], [6.125, 4.537, 17.981], [0.962, 2.438, 20.022], [1.831, 1.684, 17.356], [10.101, 2.543, 18.037], [0.254, 9.453, 22.257], [4.086, 7.709, 21.782], [3.513, 3.816, 18.731], [3.688, 1.174, 19.058], [8.047, 6.163, 19.504], [4.378, 5.522, 14.692], [0.317, 7.365, 18.036], [3.749, 2.428, 17.3], [0.254, 2.453, 22.256], [6.945, 2.456, 23.787], [6.111, 6.227, 14.987], [5.559, 7.406, 17.985], [5.76, 0.911, 19.23], [1.898, 4.333, 19.782], [1.69, 9.455, 23.788], [9.477, 2.524, 16.256], [6.613, 7.707, 21.978], [1.367, 11.204, 21.971], [9.682, 5.699, 18.38], [8.442, 8.889, 14.078], [0.743, 4.288, 18.11], [9.383, 5.959, 23.733], [6.98, 4.339, 19.707], [9.384, 9.455, 23.728], [8.09, 7.705, 23.361], [4.084, 4.212, 21.782], [9.337, 7.708, 21.772], [6.942, 5.957, 23.79], [2.835, 4.203, 23.366], [8.091, 11.205, 23.358], [5.502, 2.456, 22.266], [9.34, 11.208, 21.772], [2.837, 11.203, 23.363], [8.134, 8.733, 18.826], [4.379, 5.636, 17.938], [5.867, 2.631, 20.177], [1.511, 7.711, 19.513], [2.836, 7.703, 23.366], [5.502, 9.457, 22.265], [1.812, 11.03, 19.158], [0.513, 5.877, 20.191], [-0.184, 11.03, 18.364], [9.017, 10.251, 19.631], [3.998, 8.947, 16.684], [2.566, 10.044, 12.818], [2.508, 9.208, 18.629], [2.566, 7.064, 11.174], [5.072, 3.799, 13.65], [5.607, 5.886, 20.174], [0.885, 1.837, 14.798], [6.156, 9.82, 14.006], [3.237, 6.433, 13.392], [9.656, 2.963, 12.315], [7.781, 1.094, 19.03], [1.164, 6.996, 15.366], [7.246, 3.764, 15.812], [7.742, 7.735, 16.224]]}, "run_times": ["melt and quench of 2 cells with the learned potential PET-MAD, 64 runs (158 atoms): 1,939 to 5,186 s each on 4 vCPUs (AMD EPYC, Intel Xeon).", "r²SCAN relaxation, 123 runs (158 atoms): 122 to 1,612 s each on 16 vCPUs (AMD EPYC, Intel Xeon).", "HSE06 single point, 4 runs (158 atoms): 371 to 1,193 s each on 16 vCPUs (AMD EPYC, Intel Xeon)."]}